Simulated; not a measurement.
{"formula": "CaPdAuGe2", "space_group": "I-4m2", "property": "orbital make-up of the electronic states", "method": {"name": "r²SCAN, with Löwdin's projections of the states", "program": "our DFT code", "known_error": "In our tests on 61 crystals, our DFT code and VASP agreed within 0.05 eV on a centre and 1 point on a share nine times in ten, but another choice of orbitals often changes a share by 10 to 60% of itself, and typically moves a centre by 0.1 eV, or by 0.3 for an early metal's d and 0.7 for a metal's p."}, "notes": ["Our DFT code projects the states on free atoms' orbitals, made orthogonal by Löwdin's method, and our own script averages over energy, so counts and shares are approximate.", "A shell's centre is the mean energy of the middle 80% of its filled states, over all its element's atoms, and its marks are the means around their 10% and 90% points. Its count includes its share of the bonds, so a formally empty shell has one too.", "Energies are from the Fermi level, and states are counted down to −12 eV, or −17 for Ge 4s and Ge 4p. A shell may have gaps between its marks, so its centre is a mean and needn't be a level. Weight in a distant band can pull a mark far out, and the centre too.", "Densities of states are of both spins, and are converged to about 5%, except beside narrow peaks and in dips. Those at the Fermi level are averaged over about 0.1 eV, so beside a steep edge they take in its tail.", "The rest of the states lies in shells that aren't named, such as most elements' outer s, or in no orbital, as between the atoms. Most metals' empty p shells aren't projected on, so their neighbours' counts and shares take in part of that weight.", "The empty d shell of Ca is projected on for the shares, and not for the counts.", "The d shell of Ca is wide enough to take in part of the neighbours' states, so its weight at the Fermi level can be too high.", "These states are calculated without spin–orbit coupling, which would split Au 5d."], "structure": {"cell": {"a": 4.377, "c": 10.202}, "sites": [["Ca", "2a", 0, 0, 0], ["Pd", "2c", 0, 0.5, 0.25], ["Au", "2d", 0, 0.5, 0.75], ["Ge", "4e", 0, 0, 0.3792]], "relaxed_in": "r²SCAN", "starting_structure": "a calculated one from the Alexandria database"}, "values": {"filled_shells": {"Pd 4d": {"electrons_per_atom": 9.4, "centre_eV": -3.25, "lower_mark_eV": -4.8, "upper_mark_eV": -1.5}, "Au 5d": {"electrons_per_atom": 9.6, "centre_eV": -5.34, "lower_mark_eV": -6.4, "upper_mark_eV": -3.3}, "Ge 4s": {"electrons_per_atom": 1.5, "centre_eV": -9.02, "lower_mark_eV": -11.0, "upper_mark_eV": -2.5}, "Ge 4p": {"electrons_per_atom": 3.2, "centre_eV": -3.45, "lower_mark_eV": -6.9, "upper_mark_eV": -0.5}}, "states_at_the_fermi_level_per_eV_per_atom": 0.41, "mean_states_per_eV_per_atom_in_ranges_from_the_fermi_level": {"−1.5 to 0 eV": 0.5, "−0.3 to 0 eV": 0.43, "0 to 0.3 eV": 0.38, "0 to 1.5 eV": 0.3}, "shares_at_the_fermi_level_percent": {"Ge 4p": 44, "Ca 3d": 17, "Pd 4d": 16, "Au 5d": 7, "Ge 4s": 5, "the rest": 10}, "states_at_the_fermi_level_per_eV_per_atom_of_its_element": {"Ca 3d": 0.36, "Pd 4d": 0.34, "Au 5d": 0.15, "Ge 4s": 0.053, "Ge 4p": 0.45}}, "ground_state": {"method": "r²SCAN", "program": "our DFT code", "energy_above_hull_meV_per_atom": 52, "magnetic_order": "none"}, "notes_on_the_results": {"notes": ["Within 1.5 eV of the Fermi level the density of states, per eV and atom and averaged over about 0.1 eV, is highest (0.62) at −1.45 eV. It stays above half of that from −1.93 to +0.38 eV, which reaches beyond those 1.5 eV. Within 1.5 eV of the Fermi level it is lowest (0.23) at the upper end of that range."]}, "run_times": {"this_property": ["Our DFT code, r²SCAN single point with density of states, 2 runs (5 atoms, 9×9×9 k-mesh, 16×16×16 k-mesh for the density of states): 46 to 56 s each on 4 vCPUs (AMD EPYC).", "Of these, the runs added for the analysis of the shells (methods run: r²SCAN) used 3.1 vCPU-minutes.", "Of these, the runs added for the analysis of the Fermi level (methods run: r²SCAN) used 3.7 vCPU-minutes.", "A calculation may also rest on runs that weren't added for it."]}}